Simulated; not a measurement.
{"formula": "Na3AgU2S6", "space_group": "C2/m", "property": "magnetic ground state among collinear orders", "method": {"name": "r²SCAN", "program": "dft", "known_error": "On compounds of Ce, Yb and the actinides in our tests, it told rightly whether a magnet has a net moment or is an antiferromagnet in 29 of 41, and gave moments to 30 of 43 that have no magnetic order. Its competing phases and elements may have used any of our builds. Put on one zero, their energies agreed within 0.13 meV per atom in nine of ten, but about one magnetic run in fifty ended in another state."}, "notes": ["The moments are spins alone, and a site's is that within a sphere whose radius is about 0.4 of its atom's shortest bond.", "A label such as S1 counts that element's sites, in the structure's order.", "The values with spin–orbit coupling rest on a further run, with no atom moved and the spins started along c. All the others leave it out. A small change in an actinide's spin doesn't show that the coupling matters little.", "The polarisation is averaged over about 0.1 eV.", "A partly filled 5f shell has several states in r²SCAN, and a calculation can end in one that is up to 0.1 eV per atom above the lowest, with another gap and another ranking of the magnetic orders.", "The moments on uranium are the spins alone, without the orbital moment, which opposes the spin and is usually as large or larger. The real moments on uranium, and their order, may be quite different, or they may vanish.", "The ground state's two gaps alone don't show whether spin–orbit coupling has inverted the bands.", "r²SCAN can give a metal moments that are too large, or that the real one lacks, and can choose the wrong order."], "caution": "Some of these results are doubtful; see the notes after them.", "values": {"magnetic_order": "ferromagnetic", "kind_of_order_is_decided_in_this_method": false, "net_moment_μB_per_formula_unit": 4.0, "magnetisation_T": 0.17, "site_moments_μB": {"U": 1.93, "S1": -0.06, "S2": -0.07}, "spin_polarisation_at_fermi_level_percent": 100, "whole_band_gap_of_the_insulating_spin_eV": 2.67, "with_spin_orbit": {"sizes_of_spin_moments_μB": {"U": 1.79}, "net_spin_moment_μB_per_formula_unit": 3.77}, "without_it_on_the_same_k_points": {"sizes_of_spin_moments_μB": {"U": 1.91}, "net_spin_moment_μB_per_formula_unit": 4.0}, "list_of_orders": [{"order": "parallel spins", "energy_meV_per_magnetic_atom": 0}, {"order": "spins opposed in none of the U–U pairs at 3.97 Å, none at 3.99 Å and all at 7.00 Å", "energy_meV_per_magnetic_atom": 0.3}, {"order": "spins opposed in half of the U–U pairs at 3.97 Å, none at 3.99 Å and 1/4 at 7.00 Å", "energy_meV_per_magnetic_atom": 28}, {"order": "spins opposed in half of the U–U pairs at 3.97 Å, none at 3.99 Å and 3/4 at 7.00 Å", "energy_meV_per_magnetic_atom": 28}, {"order": "spins opposed in all of the U–U pairs at 3.97 Å, all at 3.99 Å and half at 7.00 Å", "energy_meV_per_magnetic_atom": 123}]}, "structure": {"cell": {"a": 6.901, "b": 11.925, "c": 7.006, "beta": 109.2}, "sites": [["Na", "2a", 0, 0, 0], ["Na", "4g", 0, 0.341, 0], ["Ag", "2d", 0, 0.5, 0.5], ["U", "4h", 0, 0.1674, 0.5], ["S", "4i", 0.2259, 0, 0.7311], ["S", "8j", 0.2468, 0.1756, 0.2694]], "relaxed_in": "r²SCAN", "starting_structure": "a calculated one from the Alexandria database"}, "ground_state": {"method": "r²SCAN", "program": "dft", "energy_above_hull_meV_per_atom": 7}, "notes_on_the_results": {"notes": ["By their coarse meshes of k-points, the list's energies can be several meV off.", "The magnetic order is undecided, since the lowest states are too close to rank with confidence. One of them has opposed spins and no net moment, and the values are for another.", "This is the lowest state found from 14 collinear starts. The list's distances and energies, per U, are from rougher runs with fewer k-points, on the structure relaxed from parallel spins. With the full k-points, and relaxed only where that promised a gain, the best other state lies 0.3 meV per U higher. The list leaves out further states, from +28 up.", "It is a half-metal, with its gap in the minority spin. r²SCAN puts the filled 5f levels of uranium too high and the empty ones too low, which can close a gap, and then makes its magnetic order and spin polarisation unreliable.", "The ground state's bands, in r²SCAN, touch or overlap only slightly, and that functional can close a real gap."]}}